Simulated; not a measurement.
{"formula": "WMo3Te2S6", "space_group": "P-6m2", "property": "band gap", "method": {"name": "HSE06, without phonons or spin–orbit coupling, but for the values that name the coupling", "program": "dft", "known_error": "In our tests HSE06 closed several narrow gaps, of up to 0.3 eV, and an optical one of 0.75 eV. A zero can also be false where the real crystal has a lower symmetry."}, "notes": ["The calculation keeps the crystal's symmetry, so it could miss a gap that needs orbitals or charges to order, or atoms to pair."], "caution": "The crystal's structure or ground state is in some doubt; see the notes after the results.", "structure": {"cell": {"a": 3.254, "c": 25.834}, "sites": [["W", "1a", 0, 0, 0], ["Mo", "1b", 0, 0, 0.5], ["Mo", "2h", "1/3", "2/3", 0.2387], ["Te", "2h", "1/3", "2/3", 0.4259], ["S", "2g", 0, 0, 0.1795], ["S", "2g", 0, 0, 0.2979], ["S", "2h", "1/3", "2/3", 0.0594]], "relaxed_in": "r²SCAN+rVV10", "starting_structure": "a calculated one from the Alexandria database"}, "values": {"band_gap_eV": 0.0, "band_gap_with_spin_orbit_eV": 0.0}, "ground_state": {"method": "r²SCAN+rVV10", "program": "dft", "energy_above_hull_meV_per_atom": 63, "band_gap_eV": 0.0, "band_gap_with_spin_orbit_eV": 0.0, "magnetic_order": "none"}, "notes_on_the_results": {"notes": ["The valence and conduction bands overlap, by at least 0.08 eV.", "When HSE06 is made self-consistent with spin–orbit coupling, any gap is still under 0.05 eV.", "The remaining notes are on the crystal's structure and ground state.", "The ground state's bands, in r²SCAN+rVV10, touch or overlap only slightly, and that functional can close a real gap."]}, "run_times": {"this_property": ["HSE06 single point with band energies (12 atoms, 128 k-points, bands at 3 k-points): 62 s on 16 vCPUs (AMD EPYC).", "HSE06 single point (12 atoms, 128 k-points): 70 s on 16 vCPUs (AMD EPYC).", "HSE06+SOC single point with band energies (12 atoms, 128 k-points, bands at 1 k-point): 4.2 min on 32 vCPUs (AMD EPYC).", "Together these used 2.8 vCPU-hours."]}}